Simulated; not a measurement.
{"formula": "In3SbTe2", "space_group": "Immm", "property": "Bader charges", "method": {"name": "r²SCAN+rVV10, with Bader's analysis of the density", "program": "our DFT code", "known_error": "In our tests on over 100 crystals, our DFT code's and VASP's mean charges of an element differed by 0.01 e in the median, and by about 0.3 e at most, in perchlorates, where our DFT code's match a calculation with all the electrons."}, "notes": ["A Bader charge is not an oxidation state: in a salt it's usually smaller, and in an alloy it also counts how the atoms share the space.", "Our own script averages the atoms' charges, and gives any maximum of the density on a bond between two like atoms of a non-metal or metalloid to those atoms.", "Electrons between the atoms, as in an electride, count as an atom's unless the density has a maximum there.", "The values leave out spin–orbit coupling."], "caution": "The crystal's structure or ground state is in some doubt; see the notes after the results.", "structure": {"cell": {"a": 4.344, "b": 6.1, "c": 13.062}, "sites": [["In", "2a", 0, 0, 0], ["In", "4i", 0, 0, 0.3413], ["Sb", "2d", 0.5, 0, 0.5], ["Te", "4j", 0.5, 0, 0.1718]], "relaxed_in": "r²SCAN+rVV10", "starting_structure": "a calculated one from the Materials Project"}, "values": {"mean_charges_e": {"In": 0.64, "Sb": -0.53, "Te": -0.69}, "mean_basin_volumes_Å3": {"In": 22.6, "Sb": 33.4, "Te": 35.9}}, "ground_state": {"method": "r²SCAN+rVV10", "program": "our DFT code", "energy_above_hull_meV_per_atom": 43, "magnetic_order": "none"}, "notes_on_the_results": {"notes": ["The remaining notes are on the crystal's structure and ground state.", "Learned potentials relaxed some other structures of this formula and put them higher, and DFT didn't calculate them, so one may still be lower."]}, "run_times": {"this_property": ["Our DFT code, r²SCAN+rVV10 single point with Bader charges (6 atoms, 540 k-points): 15 s on 4 vCPUs (AMD EPYC)."]}}